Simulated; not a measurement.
{"formula": "Li3SmSb2", "space_group": "P-3m1", "property": "point defect", "of": {"defect": "Yb on Sm's site"}, "method": {"name": "HSE06 supercell at one k-point, with the atoms held where r²SCAN left them after a search in PBEsol, and corrected for its size", "program": "VASP 6.6.1, with our DFT code for the band gap and the permittivities, and pydefect 0.10.1 for the correction", "known_error": "Levels of a 4f shell weren't checked against measurement, but in r²SCAN Eu's lay 1.1 and 2.9 eV nearer the valence band, in two crystals, than an empirical model of spectra puts them; those tests had no host whose gap r²SCAN closes."}, "notes": ["Charges from +1 to −1 were calculated, in a supercell of 54 atoms whose images lie 10.7 Å apart. There, at one mean-value k-point, away from Γ, VASP relaxed eight defect structures with PBEsol, and then, with r²SCAN, the best at each charge that the defect held. A relaxation stops, often at its first step in the second functional, once it is predicted to gain under 4 meV more in the first or 8 meV in the second, and that gain is counted. One that runs out of steps may have up to 50 meV left. The size correction (after Kumagai and Oba) uses a static permittivity of 26 to 29 by axis, from our DFT code's perturbation theory with r²SCAN. That functional gives this crystal next to no gap, so the permittivity is a rough one, from a coarse k-mesh that avoids the points of high symmetry, and with the response to a field in HSE06.", "The remaining notes are on the crystal's structure and ground state.", "Sm is calculated as trivalent, with its 4f electrons held in the core, so their moment and levels are left out. Its PAW file is pslibrary's, regenerated with an added f projector that was set by agreement with VASP.", "The ground state's values with spin–orbit coupling are our DFT code's without it, plus the changes that VASP finds in r²SCAN, since our DFT code can't add it with our PAW files that hold 4f electrons in the core."], "caution": "Some of these results are doubtful; see the notes after them.", "values": {"stable_charges": null, "transition_levels": null}, "structure": {"cell": {"a": 4.567, "c": 7.279}, "sites": [["Li", "1a", 0, 0, 0], ["Li", "2d", "1/3", "2/3", 0.1463], ["Sm", "1b", 0, 0, 0.5], ["Sb", "2d", "1/3", "2/3", 0.7526]], "relaxed_in": "r²SCAN", "starting_structure": "a calculated one from the Materials Project"}, "ground_state": {"method": "r²SCAN", "program": "our DFT code", "energy_above_hull_meV_per_atom": 0, "magnetic_order_without_4f_moments": "none"}, "notes_on_the_results": {"notes": ["VASP then ran HSE06 on two of the defect's structures and on the perfect cell, with the atoms held. Those are the states that were stable in r²SCAN or might become so, with any other spin that lay lowest in PBEsol but that neither of the two could hold, and the hybrid hasn't tested any other charge. The valence-band top is the perfect cell's highest level, moved by r²SCAN's step from its k-point to the true top, and the gap of 0.1 eV is HSE06's by our DFT code. Spin–orbit coupling is left out, and may narrow that gap by up to a few tenths of an eV. The 4f electrons of Sm are held in the core, so any band edge, level or trapping that they would bring is left out.", "Its levels in HSE06 aren't settled, since not every run finished soundly.", "Counting from the valence-band top, the study from r²SCAN's energies, in the same gap, has (0/−1) not settled.", "These further numbers aren't settled. HSE06 has only a state at a charge of −1, and so no level.", "In r²SCAN the crystal's bands meet or nearly do, so its step to the valence-band top is rough.", "The remaining notes are on the crystal's structure and ground state.", "The ground state's bands, in r²SCAN, touch or overlap only slightly, and that functional can close a real gap."]}, "run_times": {"this_property": ["Our DFT code, r²SCAN single point, 2 runs (6 atoms): 6 s (100 k-points) and 9 s (320 k-points) on 4 vCPUs (Intel Xeon).", "Our DFT code, HSE06 single point (6 atoms, 144 k-points): 17 s on 16 vCPUs (AMD EPYC).", "Our DFT code, r²SCAN single point with band energies (6 atoms, 196 k-points, bands at 4 k-points): 7 s on 4 vCPUs (Intel Xeon).", "Our DFT code, r²SCAN DFPT permittivity and Born charges with their ground state, stopped by an error (6 atoms, 75 k-points): 41 s on 16 vCPUs (Intel Xeon).", "Our DFT code, HSE06 DFPT permittivity and Born charges with their ground state (6 atoms, 75 k-points): 8.2 min on 16 vCPUs (AMD EPYC).", "Our DFT code, r²SCAN DFPT Γ-point phonons with their ground state (6 atoms, 75 k-points): 5.8 min on 4 vCPUs (Intel Xeon).", "pydefect, finite-size charge corrections, 8 runs: 1 to 4 s each on 4 vCPUs, summing to 19 s.", "Its runs, timed or not, include those on the perfect crystal, and the semilocal search for the defect's structures."]}}